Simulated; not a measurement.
{"formula": "SrCu2O2", "space_group": "I4_1/amd", "property": "point defect", "of": {"defect": "interstitial Sr"}, "method": {"name": "r²SCAN supercell at one k-point, searched from several starting structures in PBEsol, corrected for its size, and set against HSE06's band edges", "program": "VASP 6.6.1, with our DFT code for the band edges and the permittivity, and pydefect 0.10.1 for the correction", "known_error": "This sort of defect wasn't checked systematically, but donors' levels deeper than 0.1 eV were 0.4 eV from measured ones on average, and anion vacancies' 0.6 eV; formation energies were 0.5 eV off for Schottky and Frenkel pairs, nearly all in halides, and a like calculation of neutral oxygen vacancies was 0.8 eV off."}, "notes": ["Charges from +2 to 0 were calculated, in a supercell of 50 atoms whose images lie 9.8 Å apart. There, at one mean-value k-point, away from Γ, VASP relaxed six defect structures with PBEsol, and then, with r²SCAN, the best at each charge that the defect held. A relaxation stops, often at its first step in the second functional, once it is predicted to gain under 4 meV more in the first or 8 meV in the second, and that gain is counted. One that runs out of steps may have up to 50 meV left. The size correction (after Kumagai and Oba) uses a static permittivity of 8.8 to 15.9 by axis.", "The remaining notes are on the crystal's structure and ground state.", "r²SCAN binds monovalent Cu in oxides too weakly against divalent Cu and the metal, by about 0.1 eV for each Cu atom in our test against measurement. So it makes Cu₂O unstable against CuO and Cu, though the real one is stable.", "r²SCAN puts Cu's and Ag's filled d levels too high, so such a compound's gap is typically 0.8 to 1.5 eV too narrow, and can close."], "caution": "Some of these results are doubtful; see the notes after them.", "structure": {"origin_choice": 2, "cell": {"a": 5.459, "c": 9.795}, "sites": [["Sr", "4a", 0, 0.75, 0.125], ["Cu", "8d", 0, 0, 0.5], ["O", "8e", 0, 0.25, 0.1251]], "relaxed_in": "r²SCAN", "starting_structure": "a calculated one from the Materials Project"}, "values": {"host_band_gap_eV": 3.19, "stable_charges": [2, 1, 0], "further_charges_may_be_stable": true, "transition_levels": [{"charges": "+2/+1", "above_valence_band_eV": 2.5, "below_conduction_band_eV": 0.69}, {"charges": "+1/0", "above_valence_band_eV": 2.66, "below_conduction_band_eV": 0.53}], "formation_energy_with_fermi_level_at_valence_band_top_eV": {"+2": -0.17, "+1": 2.33, "0": 5.0}, "formation_energy_with_fermi_level_in_mid_gap_eV": 3.02, "growth_for_these_energies": {"favours_the_defect": "most", "chemical_potentials_from_elements_at_0_K_eV": {"Sr": -4.52}, "in_equilibrium_with": ["the phases into which the crystal would decompose, in its place", "elemental Cu", "solid Sr₂CuO₃ from the Materials Project"]}, "opposite_growth": {"chemical_potentials_from_elements_at_0_K_eV": {"Sr": -4.68}, "in_equilibrium_with": ["the phases into which the crystal would decompose, in its place", "solid CuO from the Materials Project"], "adds_to_formation_energy_eV": 0.16}, "unpaired_electrons": {"+2": 0, "+1": 1, "0": 0}, "capture_of_a_carrier": {"charge_before": 1, "captures": "hole", "zero_phonon_line_eV": 2.5, "relaxation_energy_eV": 0.22, "mean_phonon_energy_meV": null, "huang_rhys_factor": null, "classical_barrier_to_nonradiative_capture_eV": null, "emission_peak_if_radiative_eV": 2.29, "emission_width_at_300_K_eV": 0.25}}, "ground_state": {"method": "r²SCAN", "program": "our DFT code", "energy_above_hull_meV_per_atom": 29, "magnetic_order": "none"}, "notes_on_the_results": {"notes": ["Aligned by the mean electrostatic potential, HSE06's valence-band top lies 0.92 eV below r²SCAN's, and its conduction-band bottom 0.12 eV above r²SCAN's, whose gap is 2.15 eV with the supercell's settings. Unless it is said below, a deep level stays put while those edges move, so its depth changes by that edge's shift.", "At a charge of +2, it has 6 O at 2.46 to 2.54 Å and 4 Cu at 2.80 Å, and 4 Cu atoms have moved 1.0 Å away from it. At a charge of +1, with one unpaired electron, it has 6 O at 2.46 to 2.53 Å and 4 Cu at 2.81 Å, and 4 Cu atoms have moved 1.0 Å away from it. At a charge of 0, it has 6 O at 2.46 to 2.51 Å and 4 Cu at 2.84 Å, and 4 Cu atoms have moved 1.0 Å away from it.", "These energies put the crystal 29 meV per atom above its competing phases of other formulas, which is within the functional's error, so it is taken as level with them, which narrows the chemical potentials' range or fixes them. From its element at 0 K, whatever else that would form, it costs 4.52 eV less.", "At a charge of +1 the defect can capture a hole from the valence-band top, which frees 2.50 eV. The atoms then move, by 0.9 amu^½ Å in mass-weighted distance, and give 0.22 eV to phonons, so the emission peaks at 2.29 eV. Of that relaxation, 0.16 eV is the correction for the cell's size, mostly for the ions' polarisation beyond it. The motion and its forces are only those within the cell. They relax too little within the cell for the phonons' energy to be told from noise, but by a classical estimate the band is 0.25 eV wide at half its height at 300 K. As it came, that energy is 50 meV, for a Huang–Rhys factor of 4.3, which is only for information. The two states' parabolas cross 6.1 eV up, which is the classical barrier to capture without light. Any error in HSE06's gap passes into these energies. With so little relaxation the barrier can't be told from noise either. In our tests in GaN, this method's emission peaks were 0.15 to 0.9 eV too low.", "No run was made at a negative charge, since the search stops where PBEsol shows no level of the defect's own for more electrons, so such a state isn't ruled out.", "O₂ is taken as no richer than at 1000 K and 1 bar, and all else is at 0 K. With the Fermi level less than 0.08 eV above the valence-band top its energy is below zero, so it would form until it had pushed the Fermi level back.", "The charge +1 is stable by only 0.08 eV, which is within this method's error, so it may not be stable at all. Only its likeliest places were calculated, so a lower one may have been missed. Only the nearest neighbours are listed, so longer bonds may be left out. HSE06 often makes so wide a gap too narrow, by a few tenths of an eV or, in the widest, by over 2 eV, so levels may lie further from one edge or both than is given, and one just inside the true gap may be missed. The edges' error also passes into the formation energies of charged states, and of those with a shallow or localised carrier."]}, "run_times": {"this_property": ["Our DFT code, r²SCAN single point (10 atoms, 75 k-points): 5 s on 4 vCPUs (Intel Xeon Platinum 8488C).", "Our DFT code, HSE06 single point (10 atoms, 75 k-points): 12 s on 16 vCPUs (AMD EPYC).", "Our DFT code, r²SCAN single point with band energies (10 atoms, 147 k-points, bands at 4 k-points): 7 s on 4 vCPUs (AMD EPYC).", "Our DFT code, r²SCAN DFPT Γ-point phonons, permittivity and Born charges with their ground state (10 atoms, 5×5×5 k-mesh, further k-points of its own for the field's response): 24 s on 16 vCPUs (AMD EPYC).", "pydefect, finite-size charge corrections, 8 runs: 2 to 3 s each on 4 vCPUs (AMD EPYC), summing to 22 s.", "Its runs, timed or not, include those on the perfect crystal, and any on an element, but not those behind its hull of competing phases."]}}